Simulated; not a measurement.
{"material": "Mg(0001) on Sb₂O₃(100) (valentinite structure)", "family": "metal films on ceramics with which they would react", "design": {"metal": "Mg(0001)", "substrate": "Sb2O3(100)"}, "interface": "Mg(0001) on Sb₂O₃(100) (valentinite structure)", "metal_structure": "hcp", "model": "A clean film on a clean face, at 0 K. It is strained to a common cell with at least six of its atoms to a layer, and never to a smaller one or a multiple of that, even where the two lattices match, so it usually meets the face at many different sites. The work of adhesion is the work to part them, or twice the metal's surface energy if that is less. The contact angle follows from it by the Young–Dupré equation.", "method": "r²SCAN+rVV10 with PAW at 450 eV, in the DFT code. The learned potential PET-MAD searched for the face's reconstruction and the film's placing, and DFT relaxed the lowest that it found, with the ceramic's lower half held and the film's outer layers rigid. There is no dipole correction. Each material's crystal and surface energy, and an insulator's band edges, were calculated once beforehand, and aren't among this design's timed runs.", "check_against_measurements": {"summary": "This method failed its check. On 45 pairs that would react, changes in the work of adhesion were 1.3 J/m² from those of liquid drops, mostly read at second hand, where 0.45 was allowed and predicting none gives 0.94. Under half of the large changes had the right sign. The drops' works were divided by 0.78, for temperature. A real drop lies on the products of its reaction, while this film lies on the unreacted crystal. The angle was not scored, and the height and any barrier are unchecked.", "properties": {}}, "known_limit": "The work to part is the strained film's, while the metal's surface energy is the unstrained one. The contact angle, the cap on the work of adhesion and any interface energy therefore mix the two, and may be biased where the strain changes the film's area by over 5%, as it does in this cell. The size of that bias wasn't calculated.", "warnings": ["A barrier below about 1 eV may be no barrier at all, since r²SCAN's Fermi level stops near its own conduction edge, which lies up to 0.8 eV below HSE06's."], "work_of_adhesion_J_per_m2": 0.31, "work_to_part_J_per_m2": 0.31, "work_to_part_before_sides_relax_J_per_m2": 0.65, "work_to_part_by_PET_MAD_J_per_m2": 0.23, "given_back_as_sides_relax_J_per_m2": {"film": 0.21, "ceramic": 0.14}, "contact_angle_degrees": 123, "metal_surface_energy_J_per_m2": 0.66, "ceramic_surface_energy_mean_of_both_faces_J_per_m2": 0.27, "first_layer_above_highest_ceramic_atom_angstrom": 2.39, "first_layer_to_nearest_ceramic_atom": {"Mg–Sb": {"least_angstrom": 2.86, "mean_angstrom": 3.73, "film_atoms": 8, "film_atoms_near_the_least": 4, "near_means_within_angstrom": 0.35}, "Mg–O": {"least_angstrom": 2.05, "mean_angstrom": 3.59, "film_atoms": 8, "film_atoms_near_the_least": 2, "near_means_within_angstrom": 0.35}}, "in_the_top_angstrom_of_a_cell_of_the_bare_face": "2 Sb and 4 O", "area_angstrom2": 66.7, "film_principal_strains": [-0.0227, -0.029], "angle_as_laid_between_film_shortest_in_plane_bond_and_face_shortest_repeat_degrees": 29.8, "k_mesh": [5, 2, 1], "electron_barrier_with_HSE06_edges_eV": 0.58, "ceramic_HSE06_gap_on_its_mesh_eV": 2.91, "barrier_range_over_the_middle_atoms_eV": 0.41, "barrier_definition": "The bulk's HSE06 conduction edge, lined up on the electrostatic potential at the slab's middle atoms, less the slab's r²SCAN+rVV10 Fermi level. The range is the span of those atoms' line-ups. That span is between single sites of a thin, relaxed slab, and isn't the mean's error. In 173 test designs the innermost atoms alone moved the mean by at most about 0.25 eV.", "bulk_HSE06_and_r2SCAN_edges_seconds_on_16_CPUs": 100, "crystals": ["Sb₂O₃ is indexed in Pccn, with a = 4.893 Å, b = 12.367 Å, c = 5.390 Å, as DFT relaxed it. It started from the Crystallography Open Database's entry 9007587, which PET-MAD relaxed first."], "structure_relaxed_by_PET_MAD": {"cell_angstrom": [[0.0, 5.39, 0.0], [-12.367, 0.0, 0.0], [0.0, 0.0, 30.535]], "elements": ["Sb", "Sb", "O", "O", "O", "O", "O", "O", "Sb", "Sb", "Sb", "Sb", "O", "O", "O", "O", "O", "O", "Sb", "Sb", "Sb", "Sb", "O", "O", "O", "O", "O", "O", "Sb", "Sb", "Sb", "Sb", "O", "O", "O", "O", "O", "O", "Sb", "Sb", "Mg", "Mg", "Mg", "Mg", "Mg", "Mg", "Mg", "Mg", "Mg", "Mg", "Mg", "Mg", "Mg", "Mg", "Mg", "Mg", "Mg", "Mg", "Mg", "Mg", "Mg", "Mg", "Mg", "Mg", "Mg", "Mg", "Mg", "Mg", "Mg", "Mg", "Mg", "Mg"], "positions_angstrom": [[-10.75, 0.976, 5.501], [-7.805, 3.672, 5.5], [-11.694, 4.693, 6.047], [-6.862, 1.998, 6.046], [-9.131, 0.167, 6.309], [-9.425, 2.862, 6.309], [-6.919, 4.584, 7.04], [-11.635, 1.888, 7.042], [-7.651, 0.999, 7.525], [-10.904, 3.694, 7.527], [-4.608, 4.412, 7.855], [-1.578, 1.716, 7.853], [-5.47, 0.794, 8.401], [-0.717, 3.489, 8.399], [-3.106, 5.287, 8.916], [-3.081, 2.593, 8.913], [-0.725, 0.786, 9.392], [-5.461, 3.481, 9.393], [-1.575, 4.426, 9.948], [-4.608, 1.731, 9.948], [-10.778, 0.977, 10.319], [-7.756, 3.682, 10.348], [-11.624, 4.625, 10.917], [-6.91, 1.943, 10.958], [-9.26, 0.113, 11.362], [-9.278, 2.803, 11.368], [-6.996, 4.604, 12.009], [-11.55, 1.899, 11.97], [-7.85, 1.057, 12.483], [-10.716, 3.743, 12.462], [-4.881, 4.445, 12.665], [-1.293, 1.745, 12.629], [-5.548, 0.876, 13.266], [-0.615, 3.569, 13.213], [-3.213, 5.402, 13.604], [-2.93, 2.706, 13.6], [-0.802, 0.835, 14.379], [-5.321, 3.532, 14.428], [-1.812, 4.375, 14.605], [-4.314, 1.68, 14.623], [-5.431, 4.074, 16.408], [-3.714, 6.648, 17.376], [-8.393, 4.008, 17.215], [-6.875, 6.712, 17.246], [-11.461, 4.017, 17.198], [-9.927, 6.702, 17.111], [-14.624, 3.951, 17.376], [-12.927, 6.763, 16.337], [-6.822, 4.924, 19.812], [-5.297, 7.643, 19.802], [-9.911, 4.929, 19.824], [-8.393, 7.616, 19.839], [-12.996, 4.944, 19.79], [-11.465, 7.618, 19.79], [-3.757, 4.916, 19.879], [-14.53, 7.607, 19.869], [-5.275, 4.013, 22.473], [-3.729, 6.708, 22.473], [-8.366, 4.013, 22.473], [-6.82, 6.708, 22.473], [-11.458, 4.013, 22.473], [-9.912, 6.708, 22.473], [-14.55, 4.013, 22.473], [-13.004, 6.708, 22.473], [-6.82, 4.912, 25.035], [-5.275, 7.606, 25.035], [-9.912, 4.912, 25.035], [-8.366, 7.606, 25.035], [-13.004, 4.912, 25.035], [-11.458, 7.606, 25.035], [-3.729, 4.912, 25.035], [-14.55, 7.606, 25.035]]}, "structure_relaxed_by_DFT": {"cell_angstrom": [[0.0, 5.39, 0.0], [-12.367, 0.0, 0.0], [0.0, 0.0, 30.535]], "elements": ["Sb", "Sb", "O", "O", "O", "O", "O", "O", "Sb", "Sb", "Sb", "Sb", "O", "O", "O", "O", "O", "O", "Sb", "Sb", "Sb", "Sb", "O", "O", "O", "O", "O", "O", "Sb", "Sb", "Sb", "Sb", "O", "O", "O", "O", "O", "O", "Sb", "Sb", "Mg", "Mg", "Mg", "Mg", "Mg", "Mg", "Mg", "Mg", "Mg", "Mg", "Mg", "Mg", "Mg", "Mg", "Mg", "Mg", "Mg", "Mg", "Mg", "Mg", "Mg", "Mg", "Mg", "Mg", "Mg", "Mg", "Mg", "Mg", "Mg", "Mg", "Mg", "Mg"], "positions_angstrom": [[-10.75, 0.976, 5.501], [-7.805, 3.672, 5.5], [-11.694, 4.693, 6.047], [-6.862, 1.998, 6.046], [-9.131, 0.167, 6.309], [-9.425, 2.862, 6.309], [-6.919, 4.584, 7.04], [-11.635, 1.888, 7.042], [-7.651, 0.999, 7.525], [-10.904, 3.694, 7.527], [-4.608, 4.412, 7.855], [-1.578, 1.716, 7.853], [-5.47, 0.794, 8.401], [-0.717, 3.489, 8.399], [-3.106, 5.287, 8.916], [-3.081, 2.593, 8.913], [-0.725, 0.786, 9.392], [-5.461, 3.481, 9.393], [-1.575, 4.426, 9.948], [-4.608, 1.731, 9.948], [-10.72, 0.969, 10.386], [-7.802, 3.671, 10.393], [-11.612, 4.616, 10.93], [-6.914, 1.924, 10.94], [-9.21, 0.109, 11.392], [-9.314, 2.801, 11.395], [-6.968, 4.556, 11.996], [-11.557, 1.856, 11.985], [-7.737, 1.008, 12.505], [-10.799, 3.7, 12.501], [-4.797, 4.374, 12.627], [-1.354, 1.676, 12.603], [-5.478, 0.825, 13.168], [-0.671, 3.519, 13.139], [-3.152, 5.308, 13.51], [-2.981, 2.611, 13.513], [-0.793, 0.784, 14.32], [-5.319, 3.486, 14.36], [-1.794, 4.325, 14.625], [-4.329, 1.628, 14.637], [-5.399, 4.059, 16.338], [-3.671, 6.599, 17.406], [-8.398, 4.01, 17.2], [-6.85, 6.717, 17.218], [-11.51, 4.024, 17.186], [-9.956, 6.706, 17.173], [-14.667, 3.902, 17.41], [-12.964, 6.75, 16.279], [-6.833, 4.931, 19.81], [-5.3, 7.666, 19.79], [-9.931, 4.928, 19.839], [-8.401, 7.618, 19.847], [-13.027, 4.972, 19.792], [-11.493, 7.63, 19.803], [-3.776, 4.926, 19.963], [-14.549, 7.621, 19.965], [-5.292, 4.017, 22.499], [-3.746, 6.712, 22.499], [-8.384, 4.017, 22.499], [-6.838, 6.712, 22.499], [-11.475, 4.017, 22.499], [-9.929, 6.712, 22.499], [-14.567, 4.017, 22.499], [-13.021, 6.712, 22.499], [-6.838, 4.915, 25.062], [-5.292, 7.61, 25.062], [-9.929, 4.915, 25.062], [-8.384, 7.61, 25.062], [-13.021, 4.915, 25.062], [-11.475, 7.61, 25.062], [-3.746, 4.915, 25.062], [-14.567, 7.61, 25.062]]}, "notes_on_the_results": {"warnings": ["By PET-MAD's energies of known phases, these two would react, by 1.37 eV an atom. This is their contact before any new phase has grown."]}, "run_times": ["search of a film's placings with PET-MAD (72 atoms): 103 s on 16 vCPUs (AMD EPYC).", "r²SCAN+rVV10 relaxation of a slab, 5 runs (32 to 72 atoms): 30 to 147 s each on 16 vCPUs (AMD EPYC, Intel Xeon).", "r²SCAN+rVV10 levels of a slab (72 atoms): 51 s on 16 vCPUs (Intel Xeon)."]}